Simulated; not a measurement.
{"formula": "Hf4NiRu3", "space_group": "Pmmm", "property": "magnetic ground state among collinear orders", "method": {"name": "r²SCAN", "program": "dft", "known_error": "On metals of V to Ni other than oxides and halides in our tests, it told rightly whether a magnet has a net moment or is an antiferromagnet in 82 of 96, made strong magnets' net moments 14% too large on average, and gave moments to 13 of 22 that have no magnetic order. Its competing phases and elements may have used any of our builds. Put on one zero, their energies agreed within 0.13 meV per atom in nine of ten, but about one magnetic run in fifty ended in another state."}, "notes": ["The moments are spins alone, and a site's is that within a sphere whose radius is about 0.4 of its atom's shortest bond.", "The values with spin–orbit coupling rest on a further run, with no atom moved and the spins started along c. All the others leave it out.", "Plain r²SCAN's moments in the antiferromagnetic metals that we tested were about right where the measured ones are large, but 1 to 2 μB too high where those are about 2 μB or less. Plain r²SCAN also gives moments, small or large, to many metals that have no magnetic order."], "caution": "Some of these results are doubtful; see the notes after them.", "values": {"magnetic_order": "antiferromagnetic", "kind_of_order_is_decided_in_this_method": true, "net_moment_μB_per_formula_unit": 0.0, "site_moments_μB": {"Ni": [0.74, -0.74]}, "with_spin_orbit": {"sizes_of_spin_moments_μB": {"Ni": 0.74}}, "without_it_on_the_same_k_points": {"sizes_of_spin_moments_μB": {"Ni": 0.74}}, "list_of_orders": [{"order": "the ground state's order (spins opposed in all of the Ni–Ni pairs at 3.22 Å, all at 4.55 Å and all at 9.11 Å)", "energy_meV_per_magnetic_atom": -49}, {"order": "spins opposed in all of the Ni–Ni pairs at 3.22 Å, all at 4.55 Å and none at 9.11 Å", "energy_meV_per_magnetic_atom": -33}, {"order": "spins opposed in all of the Ni–Ni pairs at 3.22 Å, none at 4.55 Å and all at 9.11 Å", "energy_meV_per_magnetic_atom": -29}, {"order": "spins opposed in half of the Ni–Ni pairs at 3.22 Å, all at 4.55 Å and all at 9.11 Å", "energy_meV_per_magnetic_atom": -18.7}, {"order": "parallel spins", "energy_meV_per_magnetic_atom": 0}]}, "structure": {"cell": {"a": 3.223, "b": 4.549, "c": 9.103}, "sites": [["Hf", "1a", 0, 0, 0], ["Hf", "1c", 0, 0, 0.5], ["Hf", "2r", 0, 0.5, 0.2472], ["Ni", "1f", 0.5, 0.5, 0], ["Ru", "1h", 0.5, 0.5, 0.5], ["Ru", "2s", 0.5, 0, 0.2487]], "relaxed_in": "r²SCAN", "starting_structure": "a calculated one from the Alexandria database"}, "ground_state": {"method": "r²SCAN", "program": "dft", "energy_above_hull_meV_per_atom": 55}, "notes_on_the_results": {"notes": ["By their coarse meshes of k-points, the list's energies can be several meV off.", "Spins are opposed in all of the Ni–Ni pairs at 3.22 Å and in all at 4.55 Å. The spins form alternating (111) layers, 2.5 Å apart.", "This is the lowest state found from 11 collinear starts. The list's distances and energies, per Ni, are from rougher runs with fewer k-points, on the structure relaxed from parallel spins. With the two compared states relaxed and with the full k-points, this state lies 47 meV per Ni below parallel spins. The list leaves out further states, from −15.2 up."]}}